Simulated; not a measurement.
{"formula": "Mo2CrB2", "space_group": "P4/mbm", "property": "surface energy and work function", "of": {"face": "(2 0 1)", "termination": "B, with Mo at 0.17 Å beneath it as cut"}, "method": {"name": "r²SCAN on a slab", "program": "dft"}, "notes": ["The cut breaks 24.2 Mo–B (2.32 to 2.33 Å), 20.1 Mo–Mo (2.93 to 3.11 Å), 16.1 Mo–Cr (2.65 Å) and 8.1 Cr–B (2.35 to 2.36 Å) bonds per nm², for the two new faces together.", "The slab is bare and stoichiometric. A learned potential (PET-OMat) chose its cut and starting positions, from which r²SCAN relaxed it.", "The remaining notes are on the crystal's structure and ground state.", "r²SCAN can give a metal moments that are too large, or that the real one lacks, and can choose the wrong order."], "caution": "Some of these results are doubtful; see the notes after them.", "values": {"surface_energy_J_per_m2": null, "work_function_eV": null}, "structure": {"cell": {"a": 5.829, "c": 3.107}, "sites": [["Mo", "4g", 0.1775, 0.6775, 0], ["Cr", "2b", 0, 0, 0.5], ["B", "4h", 0.3866, 0.8866, 0.5]], "relaxed_in": "r²SCAN", "starting_structure": "a calculated one from the Materials Project", "slab": {"atoms": 100, "thickness_A": 10.6, "surface_cell": {"a": 8.52, "b": 11.65, "gamma": 90.0}}}, "ground_state": {"method": "r²SCAN", "program": "dft", "energy_above_hull_meV_per_atom": 0, "magnetic_order": "antiferromagnetic"}, "notes_on_the_results": {"notes": ["Those differ slightly, which adds to the error of any difference between the runs, and can by itself fail a check.", "The slab, or the cell that it's set against, may not have kept the crystal's state of spins and orbitals. So its figures are unreliable, and none is given as a value."], "on_the_method": {"known_error": "None applies, since it gives no value."}}, "run_times": {"this_property": ["The learned potential PET-OMat, first guess at the structure, which DFT may not use (20 atoms): 11 s on 4 vCPUs (AMD EPYC).", "The learned potential PET-OMat, screening and relaxations of candidate slabs, 4 runs: from 33 s (at most 96 atoms, 1 face) to 1.9 min (at most 145 atoms, 6 faces) on 16 vCPUs, summing to 4.6 min.", "r²SCAN relaxation in a fixed cell, 4 runs (spin-polarised, cell with vacuum): from 1.8 min (20 atoms, 84 k-points, 5 steps) to 8.0 min (60 atoms, 36 k-points, 8 steps) on 16 vCPUs, summing to 24 min.", "r²SCAN single point, 9 runs (spin-polarised): from 55 s (20 atoms, 1,085 k-points) to 24 min (60 atoms, 72 k-points, cell with vacuum) on 16 vCPUs, summing to 47 min.", "r²SCAN relaxation in a fixed cell, with its SCF unconverged (40 atoms, 48 k-points, spin-polarised, cell with vacuum): 15 min on 16 vCPUs (AMD EPYC).", "r²SCAN relaxation in a fixed cell (40 atoms, 48 k-points, spin-polarised, cell with vacuum, 4 steps): 63 min on 32 vCPUs (Intel Xeon).", "Together these used 58 vCPU-hours.", "These runs were for 5 cuts of its faces together."]}}